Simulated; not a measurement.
{"material": "amorphous SiO₂/largely crystalline HfO₂ with an oxide layer of 75% Nd and 25% Dy", "family": "dipole layers between amorphous silica and largely crystalline hafnia", "design": {"dopant": "Dy", "codopant": "Nd", "share": 75}, "added_cations_1e14_per_cm2": {"Dy": 1.81, "Nd": 5.44}, "method": "Learned potentials made this structure. NEP89 quenched the two films, and PET-MAD relaxed them, and then, with every mass set to 25 u, melted the middle of the stack at 5000 K, held it at 3200 K for 4.5 ps, cooled it to 1400 K in 9 ps and then to 100 K, and relaxed it. r²SCAN in our DFT code at 500 eV (PAW, Γ point, dipole correction) then relaxed it for up to 12 steps, towards 0.12 eV/Å. Atoms tagged 0 stayed where the potentials put them, and those tagged 2 moved as one body. The undoped stacks' and crystalline oxides' values were calculated beforehand in our DFT code, with the same PAW files. A threshold shift is the vacuum step of a blank, which is the same stack with a layer of HfO₂, less this stack's. The learned potential is poor for open 4f shells, so it melted Y in place of Dy, and only the DFT relaxation tells the two apart. There Dy is trivalent, with its 4f electrons held in the core, so their levels are left out of the gap. The learned potential is poor for open 4f shells, so it melted La in place of Nd, and only the DFT relaxation tells the two apart. There Nd is trivalent, with its 4f electrons held in the core, so their levels are left out of the gap.", "check_against_measurements": "This method missed its check: for six elements, differences between mean shifts were 0.32 V off, where 0.25 was allowed and predicting no change gives 0.44. That supports a large change's direction, and not its size. The other quantities are unchecked. Measured with Dy alone, in other stacks: about −0.25 V from a 1 nm cap, of which an unknown share reached the interface (Van Elshocht et al., Journal of Vacuum Science and Technology B 27, 209, 2009). No measured shift was compared for Nd.", "limits": "There is no silicon channel, gate metal or fixed charge, and the layer was put at the interface by hand. The potentials have no explicit long-range electrostatics. PET-MAD's energies favour large dipoles more than r²SCAN's do, so it probably exaggerates differences between layers. The slab's free faces can set its gap. The melt's height is fixed by an assumed volume for each oxide, which the added thickness mostly repeats.", "note": "This is one small glass. Its step scatters from glass to glass by 0.6 to 1.2 V, depending on the layer, so only the mean of many is a prediction. A state's shares are as our DFT code divides it among the atoms, and another division would give other shares.", "caution": "Some of these results are doubtful; see the notes after them.", "zero_of_the_shifts": "The blank only adds HfO₂ to HfO₂, which should shift nothing, yet its vacuum step lies 0.26 ± 0.05 V from that of the stack with no layer, for an unknown cause. So the zero of these shifts is unsure by about that much, and those from the blank were mostly more negative than the measured ones.", "threshold_shift_of_all_cells_V": {"mean": -0.584, "standard_error": 0.072, "cells": 128, "mean_from_the_stack_with_no_layer": -0.319}, "r2SCAN": {"vacuum_step_hafnia_less_silica_eV": 0.399, "slab_gap_eV": 3.481, "highest_filled_state_shares": {"Si": 0.0, "O": 0.95, "Hf": 0.04, "Nd": 0.0, "Dy": 0.01}, "lowest_empty_state_shares": {"Si": 0.19, "O": 0.62, "Hf": 0.01, "Nd": 0.17, "Dy": 0.01}, "threshold_shift_V": -1.939, "largest_force_left_eV_per_angstrom": 0.115, "dopants": {"Dy": {"effective_coordination_number": 5.33, "oxygen_bond_angstrom": 2.286, "share_of_its_oxygens_on_Si": 0.2, "share_of_its_oxygens_on_Hf": 0.7}, "Nd": {"effective_coordination_number": 5.13, "oxygen_bond_angstrom": 2.384, "share_of_its_oxygens_on_Si": 0.48, "share_of_its_oxygens_on_Hf": 0.6}}, "Si_O_Si_bridges": 43, "oxygens_on_one_Si": 10, "O_O_bonds": 0}, "structure_from_the_learned_potentials": {"cell_angstrom": [10.5, 10.5, 30.0], "elements": "Si O Si O O O O Si Si Si O Si Si O O O O O Si O O O Si Si O O Si O O Si Si O Si O O O O O Si O O Si O O O O O Si Si O O O O Si Si O O O O O O Si Si O O O O Si O Si O O O Hf Hf O Hf Hf O Hf Hf O O O O O O O O O Hf Hf Hf O O O O O O O Hf Hf Hf Hf O O O O Hf O O O Hf O O Hf O O O O O Hf O O O O O Hf O O O O Hf O Hf Hf Hf Hf O O O O O Hf Nd O O Nd Nd Nd O Dy O O O Nd O O O O O Nd O Dy", "tags": "11111001000011011001110101010110000100111000010100101100000111001011101122211121121121111122211112121112121211111212221211212212111211111211122111111111111111111111", "positions_angstrom": [[6.623, 6.843, 9.948], [9.854, 8.561, 14.395], [0.956, 5.618, 9.872], [5.192, 7.75, 13.321], [7.122, 0.372, 9.946], [4.228, 0.771, 6.196], [3.615, 0.023, 8.551], [10.2, 4.803, 12.526], [8.544, 1.323, 6.312], [1.654, 8.799, 6.816], [7.317, 7.693, 6.293], [6.32, 3.353, 6.348], [6.304, 1.489, 14.194], [7.056, 3.395, 10.356], [10.498, 6.438, 8.737], [7.301, 5.891, 11.034], [2.711, 6.962, 14.912], [3.289, 8.769, 6.647], [4.272, 9.977, 7.166], [7.037, 8.325, 10.366], [1.615, 9.264, 12.197], [1.703, 9.827, 16.068], [1.027, 1.058, 6.027], [5.756, 3.074, 9.428], [3.034, 5.487, 8.213], [4.817, 2.017, 10.23], [7.544, 6.204, 6.936], [10.138, 5.902, 13.693], [8.376, 9.32, 8.176], [4.486, 1.773, 11.798], [7.295, 4.388, 11.664], [3.107, 3.1, 7.322], [0.102, 6.146, 7.158], [7.594, 2.522, 5.763], [7.888, 10.376, 5.896], [1.391, 1.292, 12.742], [9.104, 5.886, 6.629], [1.35, 9.315, 8.358], [2.044, 2.693, 13.355], [9.246, 10.096, 10.489], [0.078, 5.634, 11.193], [2.081, 4.222, 7.857], [1.308, 1.248, 7.633], [0.946, 4.78, 6.85], [2.177, 1.953, 5.249], [3.412, 2.852, 12.45], [8.712, 1.345, 7.956], [7.622, 9.68, 10.991], [7.343, 9.203, 6.896], [6.665, 4.953, 6.356], [6.242, 4.424, 12.849], [1.139, 9.95, 5.769], [5.836, 1.69, 12.634], [3.879, 5.714, 9.562], [8.544, 0.18, 9.08], [5.803, 9.532, 7.288], [6.145, 2.661, 7.826], [0.892, 7.412, 6.508], [7.179, 6.339, 8.515], [7.926, 1.512, 14.273], [1.27, 4.099, 9.289], [2.105, 0.194, 11.731], [2.012, 0.276, 8.744], [4.918, 3.121, 5.511], [2.508, 6.09, 10.49], [10.025, 1.533, 5.667], [1.665, 0.698, 10.241], [9.411, 7.017, 14.666], [4.809, 4.404, 9.582], [3.613, 2.255, 6.022], [4.947, 6.891, 9.901], [7.793, 6.928, 14.467], [2.026, 9.652, 22.902], [9.032, 7.981, 24.032], [0.293, 5.544, 22.424], [1.98, 9.876, 19.197], [9.01, 2.662, 21.869], [6.579, 8.651, 17.567], [9.042, 4.555, 22.929], [3.932, 5.515, 18.572], [5.442, 7.777, 20.359], [7.283, 6.736, 24.16], [5.606, 4.375, 18.944], [7.329, 1.128, 21.623], [5.531, 1.589, 23.606], [9.073, 4.478, 18.792], [6.523, 9.318, 19.682], [9.18, 1.925, 19.867], [4.017, 4.838, 16.64], [5.474, 1.569, 19.79], [3.774, 0.254, 23.439], [7.275, 0.253, 23.451], [5.53, 7.99, 24.026], [5.563, 6.956, 18.485], [2.046, 4.73, 18.646], [10.113, 6.687, 16.094], [3.786, 3.619, 21.342], [3.785, 9.176, 24.742], [8.932, 9.764, 19.449], [9.033, 1.585, 23.622], [0.238, 0.271, 19.796], [1.463, 1.283, 16.534], [3.791, 0.242, 19.414], [3.793, 5.548, 22.422], [3.79, 6.292, 20.488], [2.032, 1.589, 23.604], [7.334, 6.383, 20.5], [2.022, 7.082, 22.226], [7.363, 5.423, 18.525], [3.641, 1.054, 21.535], [4.778, 9.749, 17.867], [3.196, 1.409, 17.708], [2.06, 2.608, 21.805], [5.543, 4.562, 22.919], [7.837, 9.293, 16.168], [0.272, 0.251, 23.449], [5.524, 7.081, 22.22], [3.783, 6.734, 24.163], [0.472, 3.185, 17.149], [0.278, 9.171, 24.751], [2.265, 2.684, 14.94], [7.473, 0.726, 19.586], [7.272, 9.174, 24.751], [3.715, 0.326, 11.878], [2.042, 4.559, 22.921], [0.283, 6.73, 24.169], [7.265, 3.623, 21.37], [7.298, 5.546, 22.422], [0.269, 3.692, 21.307], [2.806, 7.212, 18.084], [10.484, 0.575, 17.753], [5.532, 9.654, 22.89], [6.589, 8.727, 14.354], [0.33, 8.935, 20.897], [0.418, 3.712, 19.141], [9.332, 7.705, 20.07], [5.511, 2.623, 21.746], [2.029, 7.984, 24.031], [10.372, 1.296, 15.208], [7.201, 4.631, 16.654], [0.258, 1.156, 21.696], [9.036, 7.078, 22.224], [9.026, 9.648, 22.905], [1.887, 7.869, 20.042], [5.832, 5.315, 14.906], [0.951, 3.846, 12.937], [1.57, 2.084, 19.799], [5.167, 2.595, 17.373], [3.058, 7.529, 12.804], [8.735, 2.509, 16.386], [0.28, 7.888, 18.617], [3.394, 8.553, 16.511], [8.811, 4.037, 12.246], [7.57, 9.636, 12.584], [0.315, 6.24, 20.484], [9.73, 0.157, 13.448], [5.553, 7.906, 15.964], [5.721, 0.032, 14.648], [5.781, 2.697, 15.143], [7.254, 1.399, 17.726], [8.132, 7.381, 18.234], [1.628, 5.264, 16.199], [3.811, 8.894, 20.438], [10.056, 8.933, 16.857]]}, "structure_after_r2SCAN": {"cell_angstrom": [10.5, 10.5, 30.0], "elements": "Si O Si O O O O Si Si Si O Si Si O O O O O Si O O O Si Si O O Si O O Si Si O Si O O O O O Si O O Si O O O O O Si Si O O O O Si Si O O O O O O Si Si O O O O Si O Si O O O Hf Hf O Hf Hf O Hf Hf O O O O O O O O O Hf Hf Hf O O O O O O O Hf Hf Hf Hf O O O O Hf O O O Hf O O Hf O O O O O Hf O O O O O Hf O O O O Hf O Hf Hf Hf Hf O O O O O Hf Nd O O Nd Nd Nd O Dy O O O Nd O O O O O Nd O Dy", "tags": "11111001000011011001110101010110000100111000010100101100000111001011101122211121121121111122211112121112121211111212221211212212111211111211122111111111111111111111", "positions_angstrom": [[6.612, 6.819, 9.954], [9.808, 8.369, 14.217], [0.933, 5.601, 9.875], [5.2, 7.576, 13.113], [7.115, 0.351, 9.924], [4.228, 0.771, 6.196], [3.615, 0.023, 8.551], [10.176, 4.668, 12.431], [8.544, 1.323, 6.312], [1.654, 8.799, 6.816], [7.317, 7.693, 6.293], [6.32, 3.353, 6.348], [6.252, 1.294, 14.096], [7.05, 3.362, 10.283], [10.498, 6.438, 8.737], [7.285, 5.853, 11.021], [2.661, 6.792, 14.676], [3.289, 8.769, 6.647], [4.272, 9.977, 7.166], [7.017, 8.312, 10.316], [1.615, 9.11, 12.038], [1.574, 9.736, 15.925], [1.027, 1.058, 6.027], [5.729, 3.034, 9.416], [3.034, 5.487, 8.213], [4.788, 1.956, 10.162], [7.544, 6.204, 6.936], [10.157, 5.617, 13.722], [8.376, 9.32, 8.176], [4.471, 1.645, 11.726], [7.256, 4.329, 11.612], [3.107, 3.1, 7.322], [0.102, 6.146, 7.158], [7.594, 2.522, 5.763], [7.888, 10.376, 5.896], [1.383, 1.097, 12.748], [9.104, 5.886, 6.629], [1.35, 9.315, 8.358], [1.981, 2.57, 13.24], [9.248, 10.095, 10.477], [0.042, 5.637, 11.181], [2.081, 4.222, 7.857], [1.308, 1.248, 7.633], [0.946, 4.78, 6.85], [2.177, 1.953, 5.249], [3.38, 2.698, 12.382], [8.712, 1.345, 7.956], [7.618, 9.649, 10.958], [7.343, 9.203, 6.896], [6.665, 4.953, 6.356], [6.166, 4.297, 12.746], [1.139, 9.95, 5.769], [5.841, 1.522, 12.513], [3.876, 5.678, 9.565], [8.544, 0.18, 9.08], [5.803, 9.532, 7.288], [6.145, 2.661, 7.826], [0.892, 7.412, 6.508], [7.179, 6.339, 8.515], [7.873, 1.324, 14.203], [1.263, 4.092, 9.28], [2.093, 0.067, 11.675], [2.012, 0.276, 8.744], [4.918, 3.121, 5.511], [2.501, 6.046, 10.494], [10.025, 1.533, 5.667], [1.636, 0.694, 10.228], [9.387, 6.831, 14.567], [4.776, 4.359, 9.584], [3.613, 2.255, 6.022], [4.938, 6.856, 9.88], [7.776, 6.704, 14.333], [1.827, 9.503, 22.669], [8.833, 7.832, 23.799], [0.094, 5.395, 22.19], [1.797, 9.803, 18.999], [8.806, 2.517, 21.644], [6.467, 8.508, 17.378], [8.842, 4.406, 22.696], [3.795, 5.418, 18.313], [5.256, 7.625, 20.14], [7.083, 6.587, 23.927], [5.432, 4.236, 18.736], [7.11, 0.983, 21.401], [5.331, 1.439, 23.373], [8.878, 4.321, 18.659], [6.363, 9.154, 19.488], [8.957, 1.748, 19.667], [3.946, 4.71, 16.397], [5.301, 1.43, 19.544], [3.574, 0.104, 23.206], [7.075, 0.103, 23.217], [5.33, 7.84, 23.792], [5.415, 6.82, 18.26], [1.902, 4.677, 18.326], [10.095, 6.571, 15.997], [3.585, 3.48, 21.114], [3.585, 9.026, 24.509], [8.77, 9.61, 19.158], [8.833, 1.436, 23.389], [0.044, 0.166, 19.583], [1.33, 1.199, 16.404], [3.651, 0.104, 19.166], [3.594, 5.398, 22.189], [3.607, 6.151, 20.243], [1.832, 1.44, 23.371], [7.126, 6.228, 20.283], [1.822, 6.933, 21.992], [7.204, 5.265, 18.344], [3.448, 0.916, 21.295], [4.637, 9.582, 17.628], [3.106, 1.326, 17.507], [1.861, 2.463, 21.583], [5.344, 4.412, 22.686], [7.772, 9.096, 15.978], [0.072, 0.102, 23.216], [5.324, 6.932, 21.986], [3.583, 6.585, 23.93], [0.294, 3.119, 16.97], [0.079, 9.022, 24.517], [2.121, 2.725, 14.825], [7.291, 0.566, 19.372], [7.073, 9.024, 24.518], [3.703, 0.194, 11.766], [1.842, 4.41, 22.688], [0.084, 6.581, 23.936], [7.064, 3.479, 21.14], [7.098, 5.396, 22.189], [0.067, 3.551, 21.098], [2.679, 7.128, 17.829], [10.296, 0.507, 17.53], [5.332, 9.504, 22.657], [6.559, 8.531, 14.204], [0.135, 8.804, 20.689], [0.284, 3.72, 18.954], [9.168, 7.569, 19.853], [5.31, 2.481, 21.522], [1.829, 7.835, 23.798], [10.321, 1.255, 15.022], [7.108, 4.392, 16.486], [0.082, 1.022, 21.468], [8.836, 6.928, 21.991], [8.827, 9.499, 22.672], [1.722, 7.768, 19.821], [5.769, 5.157, 14.816], [0.914, 3.653, 12.641], [1.342, 2.022, 19.546], [5.081, 2.482, 17.217], [3.059, 7.393, 12.628], [8.645, 2.32, 16.288], [0.14, 7.763, 18.439], [3.286, 8.398, 16.251], [8.776, 3.945, 12.134], [7.6, 9.542, 12.536], [0.134, 6.049, 20.23], [9.706, -0.016, 13.378], [5.494, 7.688, 15.77], [5.656, -0.18, 14.477], [5.662, 2.503, 14.994], [7.078, 1.206, 17.507], [7.982, 7.202, 18.035], [1.551, 5.062, 15.963], [3.639, 8.764, 20.194], [9.974, 8.815, 16.694]]}, "notes_on_the_results": {"known_limit": "Where our DFT code holds a lanthanide's 4f shell in the core, it uses pslibrary's PAW files with an added f projector. That projector was set by agreement with VASP, so a repeat in VASP isn't wholly independent. "}, "run_times": ["melt and quench of 2 cells with the learned potential PET-MAD, 64 runs (164 atoms): 2,217 to 6,336 s each on 4 vCPUs (AMD EPYC, Intel Xeon).", "r²SCAN relaxation in our DFT code, 128 runs (164 atoms): 153 to 1,060 s each on 16 vCPUs (AMD EPYC, Intel Xeon).", "HSE06 single point in our DFT code, 4 runs (164 atoms): 430 to 1,171 s each on 16 vCPUs (AMD EPYC, Intel Xeon)."]}